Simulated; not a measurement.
{"formula": "Pa2SeCl8", "space_group": "C2/m", "property": "band gap", "method": {"name": "HSE06, without phonons or spin–orbit coupling, but for the values that name the coupling", "program": "dft", "known_error": "In our three tests on gaps that end in an empty f level, HSE06 without spin–orbit coupling lay 0 to 1.1 eV above the measured optical gap."}, "notes": ["The change that spin–orbit coupling makes to the gap is from HSE06 made self-consistent with it.", "Coordinates of k are in the reciprocal axes of the conventional cell.", "The remaining notes are on the crystal's structure and ground state.", "Few compounds of Pa have been made, so a missing competing phase is likelier than usual."], "caution": "The crystal's structure or ground state is in some doubt; see the notes after the results.", "structure": {"cell": {"a": 7.519, "b": 11.302, "c": 8.804, "beta": 96.13}, "sites": [["Pa", "4i", 0.1298, 0, 0.7264], ["Se", "2a", 0, 0, 0], ["Cl", "4i", 0.204, 0, 0.4298], ["Cl", "4i", 0.4557, 0, 0.8088], ["Cl", "8j", 0.1242, 0.2202, 0.7089]], "relaxed_in": "r²SCAN+rVV10", "starting_structure": "a calculated one from the Alexandria database"}, "values": {"band_gap_eV": 2.65, "gap_type": "indirect", "valence_top_at": "zone-boundary point k = (0, 1, 0.5)", "conduction_bottom_at": "zone-boundary point k = (0.5, 0.5, 0)", "least_direct_gap_eV": 2.71, "least_direct_gap_at": "zone-boundary point k = (0, 1, 0)", "band_gap_with_spin_orbit_eV": 2.39, "least_direct_gap_with_spin_orbit_eV": 2.43}, "ground_state": {"method": "r²SCAN+rVV10", "program": "dft", "energy_above_hull_meV_per_atom": 88, "band_gap_eV": 1.79, "band_gap_with_spin_orbit_eV": 1.52, "magnetic_order": "none"}, "notes_on_the_results": {"notes": ["The remaining notes are on the crystal's structure and ground state.", "The crystal's relaxation moved far from the starting structure."]}, "run_times": {"this_property": ["HSE06 single point with band energies, 2 runs (11 atoms): 41 s (12 k-points, bands at 1 k-point) and 71 s (24 k-points, bands at 3 k-points) on 16 vCPUs.", "HSE06+SOC single point with band energies (11 atoms, 12 k-points, bands at 1 k-point): 6.8 min on 16 vCPUs (Intel Xeon).", "Together these used 2.3 vCPU-hours."]}}